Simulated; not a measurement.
{"formula": "SrAuF4", "space_group": "I4/mcm", "property": "a calculation that gave no result", "of": {"calculation": "magnetocrystalline anisotropy", "settings": {"functional": "r2SCAN", "self-consistent": false}}, "method": {"name": "magnetocrystalline anisotropy, for the crystal as relaxed in r²SCAN", "program": "dft"}, "notes": ["The remaining notes are on the crystal's structure and ground state.", "With spin–orbit coupling a gap in r²SCAN is usually too narrow, so it needn't be nearer the real one than the gap without.", "r²SCAN can choose the wrong magnetic order, or give one to a crystal that really has none."], "caution": "The crystal's structure or ground state is in some doubt; see the notes after the results.", "structure": {"cell": {"a": 5.825, "c": 11.212}, "sites": [["Sr", "4a", 0, 0, 0.25], ["Au", "4d", 0, 0.5, 0], ["F", "16l", 0.181, 0.681, 0.1336]], "relaxed_in": "r²SCAN", "starting_structure": "a calculated one from the Alexandria database"}, "ground_state": {"method": "r²SCAN", "program": "dft", "energy_above_hull_meV_per_atom": 56, "magnetic_order": "antiferromagnetic"}, "notes_on_the_results": {"notes": ["The anisotropy is not settled, since the spins' response to spin–orbit coupling could not be solved in second variation. Self-consistent runs, which don't need that response, weren't made.", "The remaining notes are on the crystal's structure and ground state.", "Without a U, the gap in r²SCAN of a compound with moments on an open d shell can be several times too narrow."]}, "run_times": {"this_calculation": ["r²SCAN single point with force-theorem magnetic anisotropy, stopped by an error (24 atoms, 32 k-points, spin-polarised): 34 s on 16 vCPUs (AMD EPYC).", "r²SCAN single point (24 atoms, 32 k-points, spin-polarised): 36 s on 4 vCPUs (AMD EPYC).", "pymatgen, Ewald sums of magnetic dipoles: 1 s on 4 vCPUs (AMD EPYC).", "Together these used 12 vCPU-minutes."]}}